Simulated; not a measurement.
{"material": "amorphous Si₅₀B₂₂Zn₁₈Al₁₀ oxide", "nominal_atomic_percent": {"Al": 3.76, "B": 8.27, "O": 62.41, "Si": 18.8, "Zn": 6.77}, "how_its_cells_were_made": "The learned potential PET-MAD-S 1.6 cooled 6 melts of about 100 atoms (starting temperature 4200 to 4500 K) at 120 K/ps, with its pressure corrected to DFT's, to 45% of their starting temperature, and then to 300 K in a few ps. VASP, in r²SCAN+rVV10 without spin, then relaxed each glass's atoms and volume at 0 K. Springs kept the hot anions from pairing. So fast a quench leaves more disorder than a real glass has, and the composition may really crystallise or unmix.", "caution": "Some of these results are doubtful; see the notes after them.", "cells": 6, "density": {"method": "The volume that VASP's r²SCAN+rVV10 gave after the learned potential's quench.", "known_error": "It was 4% from the measured density (root mean square) in 45 oxide glasses and dense films.", "caution": "Some of these results are doubtful; see the notes after them.", "g_per_cm3": 2.58, "notes_on_the_results": {"caution": ["In cells 2 and 3, 9.9 to 10% of the volume lies over 2.2 Å from any atom, where another cell of this glass has 3%. Such holes can put the density, the conductivity and the dielectric constants far under a dense film's."]}}, "thermal_conductivity": {"method": "Calculated by the harmonic theory of Allen and Feldman, in r²SCAN+rVV10 without spin, by our plane-wave PAW DFT code. That relaxed each cell's atoms again at its volume, to 0.003 eV/Å, and found its force constants by perturbation theory, at 500 eV and Γ. They were interpolated to 4×4×4 wavevectors, with the long-ranged forces of the Born charges. A mode's diffusivity sums its couplings to the others by the heat flux, and we gave that sum's delta function a Gaussian's standard deviation of 1.5 meV, which is four spacings of the lower half of the modes. The modes have Bose–Einstein statistics, and the structure is frozen at every temperature. Anharmonicity, the long free paths of sound waves, any electrons' heat and a film's interfaces are left out.", "known_error": "It usually reads low, and it failed its check on films. For about 55 bulk oxide glasses at room temperature, it gave a median 0.8 of the measured value, and 0.65 to 1.1 for eight in ten. About a quarter of those were measured as diffusivities, which we multiplied by our own heat capacities. For 19 oxide and nitride films the median was 0.8 too, but that range was 0.5 to 1.6, and it predicted the changes between one laboratory's films no better than assuming none. In–Zn and In–Ga–Zn oxides read 0.45 to 0.75, and no oxide of Hf or Zr could be checked. Other temperatures are nearly unchecked, and the cold values can be much lower still, as Si₃N₄'s was at 100 K.", "numerical_tests": "In tests on three to fourteen oxide cells each, other k-points, a higher cutoff or HSE06 moved the value at 300 K by under 2%. Twice the atoms moved Al₂O₃'s by 2%, and SiO₂'s by −1 ± 8%. VASP's force constants, with our own sum, agreed within 3% in two cells.", "at_300_k_w_per_m_k": 0.697, "its_standard_error_over_the_cells": 0.03, "by_cell_at_300_k_w_per_m_k": {"1": 0.658, "2": 0.682, "3": 0.589, "4": 0.732, "5": 0.703, "6": 0.821}, "thermal_diffusivity_at_300_k_mm2_per_s": 0.386, "by_temperature_w_per_m_k": {"100 K": 0.369, "150 K": 0.494, "200 K": 0.583, "250 K": 0.648, "300 K": 0.697, "400 K": 0.766, "500 K": 0.81, "600 K": 0.84}}, "minimum_thermal_conductivity": {"method": "Cahill and Pohl's formula, for comparison, with the speeds of sound from Voigt's averages of VASP's r²SCAN+rVV10 elastic constants. For those a learned potential proposed how the ions follow a strain.", "known_error": "For about 75 oxides and nitrides, the value at 300 K was a median 1.0 times the measured one, and 0.7 to 1.6 for eight in ten. Such cells' Young's moduli average about a fifth under the measured ones, so the speeds are probably a tenth low.", "longitudinal_and_transverse_speeds_km_per_s": [5.1, 2.95], "at_300_k_w_per_m_k": 0.94, "at_high_temperature_w_per_m_k": 1.1}, "thermodynamics": {"method": "Our harmonic sums over the same r²SCAN+rVV10 modes of our DFT code, at constant volume.", "known_error": "They weren't checked against measurements. They leave out anharmonicity, expansion, the glass transition and the configurational entropy.", "heat_capacity_j_per_g_k": {"100 K": 0.275, "150 K": 0.411, "200 K": 0.524, "250 K": 0.619, "300 K": 0.699, "400 K": 0.822, "500 K": 0.906, "600 K": 0.964}, "vibrational_entropy_at_300_k_j_per_k_and_mole_of_atoms": 15.5, "zero_point_energy_mev_per_atom": 102.0}, "vibrations": {"method": "Our sums over the same harmonic r²SCAN+rVV10 modes and Allen–Feldman diffusivities of our DFT code, with the cells pooled. A participation ratio is 1 where all atoms share a mode's energy equally.", "known_error": "They weren't checked against measurements. In four cells of various glasses, VASP's wavenumbers agreed within about 5 cm⁻¹ (root mean square). So small a cell describes the lowest band poorly, and overstates a localised mode's participation ratio.", "columns": ["per cent of the modes", "their mean diffusivity in mm²/s", "per cent of the conductivity at 300 K", "their mean participation ratio at Γ", "per cent of the infrared intensity at Γ, by the Born charges of every cell"], "by_wavenumber_per_cm": {"0 to 100": [8.1, 0.659, 22.5, 0.3, 0.3], "100 to 200": [13.4, 0.515, 28.2, 0.39, 0.9], "200 to 300": [11.4, 0.405, 17.5, 0.43, 1.3], "300 to 400": [11.1, 0.335, 12.6, 0.44, 3.7], "400 to 500": [10.0, 0.261, 7.7, 0.4, 6.2], "500 to 600": [7.1, 0.206, 3.6, 0.31, 5.4], "600 to 700": [7.0, 0.225, 3.1, 0.26, 4.8], "700 to 800": [6.2, 0.226, 2.3, 0.26, 5.2], "800 to 900": [4.1, 0.104, 0.5, 0.16, 6.0], "900 to 1000": [4.5, 0.088, 0.4, 0.11, 9.2], "1000 to 1100": [6.7, 0.158, 0.7, 0.16, 22.6], "1100 to 1200": [5.1, 0.208, 0.6, 0.14, 13.2], "1200 to 1300": [1.8, 0.132, 0.1, 0.07, 4.6], "1300 to 1400": [1.3, 0.131, 0.0, 0.05, 5.9], "1400 to 1500": [1.8, 0.121, 0.0, 0.04, 7.6], "1500 to 1600": [0.6, 0.099, 0.0, 0.03, 2.7], "2000 to 2100": [0.1, 0.027, 0.0, 0.02, 0.3]}}, "dielectric_response": {"method": "Perturbation theory in r²SCAN+rVV10 by our DFT code, on a shifted 2×2×2 mesh, with the ions' part from the harmonic modes at Γ. One soft mode can dominate that part in a cell, so these are medians over every cell.", "known_error": "These weren't themselves checked against measurements. In 356 oxide cells both constants were a median 2% above those of a method in VASP, whose static constant erred by about 25% against measured oxides. That one was 1.6 to 1.8 times too high for five of nine films with much La or Zr, and only 0.4 to 0.6 of the four highest measured constants, those of Nb₂O₅, SrTa₂O₆, LaLuO₃ and a bismuth borate.", "electronic_dielectric_constant": 2.37, "static_dielectric_constant": 5.26, "mean_born_charges_e": {"Al": 2.71, "B": 2.22, "O": -1.63, "Si": 3.18, "Zn": 1.97}}, "notes_on_the_results": {"caution": ["In these cells, as last relaxed in r²SCAN+rVV10 by our DFT code, boron has only two neighbours within 2 Å at 1 of 49 sites. The learned potential's fast quench often leaves such atoms, which a real glass needn't have. In r²SCAN+rVV10, cells with them typically have a harmonic mode at 1,800 to 2,100 cm⁻¹, which cells without them lack."]}, "run_times": ["r²SCAN+rVV10 relaxation, perturbation theory with a field and Allen–Feldman sums in our DFT code, 6 runs (98 to 101 atoms): 393 to 478 s each on 16 vCPUs (AMD EPYC)."]}